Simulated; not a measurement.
{"formula": "Sr3Zn", "space_group": "Pnma", "property": "magnetic ground state among collinear orders", "method": {"name": "r²SCAN", "program": "dft", "known_error": "On metals with no moment on V to Ni or in an f shell in our tests, it told rightly whether a magnet has a net moment or is an antiferromagnet in 4 of 7, gave moments to 7 of 18 that have no magnetic order, and made weak magnets' moments several times too large. Its competing phases and elements may have used any of our builds. Put on one zero, their energies agreed within 0.13 meV per atom in nine of ten, but about one magnetic run in fifty ended in another state."}, "notes": ["The moments are spins alone, and a site's is that within a sphere whose radius is about 0.4 of its atom's shortest bond.", "r²SCAN can give a metal moments that are too large, or that the real one lacks, and can choose the wrong order."], "caution": "Some of these results are doubtful; see the notes after them.", "values": {"magnetic_order": "ferromagnetic", "kind_of_order_is_decided_in_this_method": true, "net_moment_μB_per_formula_unit": 0.18, "magnetisation_T": 0.012, "site_moments_μB": {"Zn": {"from": -0.04, "to": 0.21}}, "spin_polarisation_at_fermi_level_percent": -15, "list_of_orders": [{"order": "parallel spins on Zn (0.2 μB on Zn)", "energy_meV_per_magnetic_atom": 0}, {"order": "spins opposed in all of the Zn–Zn pairs at 5.85 Å and all at 7.45 Å", "energy_meV_per_magnetic_atom": 19.0}, {"order": "spins opposed in half of the Zn–Zn pairs at 5.85 Å and none at 7.45 Å", "energy_meV_per_magnetic_atom": 29}, {"order": "spins opposed in all of the Zn–Zn pairs at 5.24 Å, half at 5.85 Å and all at 7.45 Å", "energy_meV_per_magnetic_atom": 37}]}, "structure": {"cell": {"a": 8.444, "b": 11.065, "c": 7.449}, "sites": [["Sr", "4c", 0.0383, 0.25, 0.1472], ["Sr", "8d", 0.1754, 0.0676, 0.666], ["Zn", "4c", 0.3813, 0.25, 0.9481]], "relaxed_in": "r²SCAN", "starting_structure": "a calculated one from the Alexandria database"}, "ground_state": {"method": "r²SCAN", "program": "dft", "energy_above_hull_meV_per_atom": 11}, "notes_on_the_results": {"notes": ["By their coarse meshes of k-points, the list's energies can be several meV off.", "The polarisation is averaged over about 0.1 eV, and is negative since it favours the minority spin.", "This is the lowest state found from 13 collinear starts. The list's distances and energies, per magnetic atom, are from rougher runs with fewer k-points, on the structure relaxed from parallel spins. The list leaves out further states, from +49 up. The atoms that count as magnetic here are half of the Zn.", "In its magnetic order, a distortion shifts atoms by up to 0.05 Å, which is averaged out in the structure that is given."]}}